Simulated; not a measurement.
{"formula": "CsGaS2", "space_group": "C2/c", "property": "phonon spectrum", "method": {"name": "harmonic phonons by finite displacements in r²SCAN+rVV10", "program": "The DFT code for the forces and phonopy 4.13 for the interpolation, with our own scripts for the force constants and sums", "known_error": "In our tests of r²SCAN on insulators without moments, the highest optical frequency at Γ, without any longitudinal shift, was typically 1.3% from the measured one (91 crystals) and the entropy at 298 K 1.2% (62), with nine in ten within about 6 and 4%, but one soft polar mode was 30% too low."}, "notes": ["The force constants are from frozen waves at 9 distinct wavevectors, on a superlattice that is at least 14 Å across.", "The LO–TO splitting is from Born charges and ε∞ found by perturbation theory with r²SCAN.", "The sums over the modes are given whether or not the crystal survives to each temperature, and leave out anharmonicity and thermal expansion.", "An instability between the calculated wavevectors could be missed, as could a weak one to a uniform strain.", "The Debye temperature is that of a Debye spectrum with the same mean frequency, and can lie far from the usual one, which rests on the sound waves.", "The dispersion's lines are in the reciprocal axes of the conventional cell, and run from Γ up to the wave that doubles the primitive cell. A point with * is interpolated, which is least sure for the lowest branches, and can make a real mode imaginary. At ζ = 0 the longitudinal modes have their shift for that direction.", "Wavevectors q are in the reciprocal axes of the conventional cell. After ≡ comes the shortest equivalent one.", "The remaining notes are on the crystal's structure and ground state.", "A real form can lie above another if it is made at high pressure or temperature. DFT can also misrank two forms, as r²SCAN puts rutile above anatase, and hcp Co above bcc.", "The gap in r²SCAN+rVV10 is typically 20 to 30% too narrow, by our tests."], "structure": {"cell": {"a": 7.338, "b": 12.148, "c": 5.9, "beta": 113.45}, "sites": [["Cs", "4e", 0, 0.1443, 0.25], ["Ga", "4e", 0, 0.5033, 0.25], ["S", "8f", 0.1829, 0.3983, 0.0956]], "relaxed_in": "r²SCAN+rVV10", "starting_structure": "a measured one from the Crystallography Open Database"}, "values": {"has_imaginary_modes": false, "highest_frequency_cm-1": 397, "optical_frequencies_at_gamma_cm-1": [38, 51, 58, 60, 70, 73, 86, 111, 118, 146, 161, 164, 221, 283, 291, 291, 308, 352, 353, 360, 393], "frequencies_at_zone_boundary_cm-1": {"q = (1, 0, 0) ≡ (0, 1, 0)": [18, 34, 42, 49, 57, 60, 64, 68, 70, 81, 110, 117, 150, 165, 166, 221, 284, 289, 290, 309, 352, 360, 380, 390], "q = (1/2, 1/2, 0)": [28, 38, 42, 43, 47, 53, 66, 66, 78, 89, 110, 117, 145, 159, 170, 222, 284, 289, 291, 309, 351, 355, 376, 397], "q = (1/2, 1/2, 1/2)": [36, 42, 43, 49, 57, 57, 69, 76, 84, 86, 123, 124, 148, 148, 167, 169, 292, 292, 328, 328, 354, 363, 370, 373], "q = (0, 0, 1/2)": [38, 38, 42, 42, 50, 50, 79, 79, 83, 83, 123, 123, 148, 148, 167, 167, 293, 293, 330, 330, 355, 355, 377, 377], "q = (1, 0, 1/2) ≡ (0, 1, 1/2)": [42, 42, 49, 49, 60, 60, 68, 68, 87, 87, 123, 123, 149, 149, 169, 169, 292, 292, 326, 326, 361, 361, 370, 370]}, "dispersion_cm-1": {"(ζ, 0, 0)": {"ζ = 0": [0, 0, 0, 38, 51, 58, 60, 73, 86, 87, 111, 118, 146, 161, 169, 221, 283, 291, 291, 308, 352, 360, 378, 393], "ζ = 1/4*": [17, 19, 30, 39, 49, 54, 59, 75, 83, 87, 110, 117, 146, 159, 170, 221, 283, 290, 291, 309, 352, 358, 377, 395], "ζ = 1/2*": [33, 39, 41, 44, 47, 53, 55, 74, 75, 89, 110, 117, 146, 159, 170, 221, 284, 290, 290, 309, 351, 358, 373, 397], "ζ = 3/4*": [28, 41, 41, 46, 52, 54, 68, 68, 70, 85, 110, 117, 147, 162, 168, 221, 284, 289, 290, 309, 351, 365, 369, 395], "ζ = 1": [18, 34, 42, 49, 57, 60, 64, 68, 70, 81, 110, 117, 150, 165, 166, 221, 284, 289, 290, 309, 352, 360, 380, 390]}, "(0, ζ, 0)": {"ζ = 0": [0, 0, 0, 38, 51, 58, 60, 70, 86, 88, 111, 118, 146, 164, 167, 221, 283, 291, 291, 308, 352, 353, 381, 393], "ζ = 1/4*": [5, 11, 20, 40, 50, 59, 60, 69, 86, 86, 111, 117, 147, 164, 166, 221, 283, 290, 291, 308, 352, 354, 381, 393], "ζ = 1/2*": [11, 22, 38, 45, 47, 59, 59, 67, 83, 84, 110, 117, 148, 165, 166, 221, 284, 290, 290, 309, 352, 356, 381, 391], "ζ = 3/4*": [16, 30, 44, 49, 54, 57, 60, 68, 77, 82, 110, 117, 150, 165, 166, 220, 284, 289, 290, 309, 352, 359, 381, 390], "ζ = 1": [18, 34, 42, 49, 57, 60, 64, 68, 70, 81, 110, 117, 150, 165, 166, 221, 284, 289, 290, 309, 352, 360, 380, 390]}, "(0, 0, ζ)": {"ζ = 0": [0, 0, 0, 38, 51, 58, 68, 71, 73, 86, 111, 118, 146, 161, 164, 221, 291, 291, 308, 335, 352, 360, 375, 393], "ζ = 1/8*": [9, 14, 30, 40, 50, 57, 70, 72, 74, 90, 108, 114, 145, 162, 164, 215, 291, 292, 311, 336, 352, 359, 375, 392], "ζ = 1/4": [21, 26, 42, 47, 49, 54, 70, 75, 89, 99, 101, 105, 140, 164, 166, 199, 291, 292, 317, 336, 352, 357, 374, 388], "ζ = 3/8*": [33, 34, 43, 47, 48, 52, 73, 76, 89, 93, 111, 118, 133, 165, 167, 176, 292, 293, 324, 334, 354, 356, 374, 383], "ζ = 1/2": [38, 38, 42, 42, 50, 50, 79, 79, 83, 83, 123, 123, 148, 148, 167, 167, 293, 293, 330, 330, 355, 355, 377, 377]}}, "density_of_states": {"bin_width_cm-1": 20, "percent_of_modes": [1, 7, 18, 10, 7, 7, 3, 3, 9, 1, 1, 0, 0, 0, 9, 4, 4, 7, 6, 3]}, "mean_frequency_cm-1": 173, "mean_frequency_by_element_cm-1": {"Cs": 52, "Ga": 185, "S": 228}, "debye_temperature_of_the_mean_frequency_K": 332, "widest_gap_cm-1": 61, "branch_groups": [{"branches": 16, "range_cm-1": [0, 222], "kinetic_energy_percent": {"Cs": 37, "S": 37, "Ga": 25}}, {"branches": 8, "range_cm-1": [283, 397], "kinetic_energy_percent": {"S": 76, "Ga": 24}}], "zero_point_energy_meV_per_atom": 32.2, "vibrational_free_energy_meV_per_atom": {"50 K": 31, "100 K": 24, "200 K": 0, "298 K": -34, "600 K": -183, "1000 K": -438}, "vibrational_entropy_J_per_K_mol_atoms": {"50 K": 7.6, "100 K": 16.4, "200 K": 29.3, "298 K": 38.2, "600 K": 54.8, "1000 K": 67.4}, "isochoric_heat_capacity_J_per_K_mol_atoms": {"50 K": 10.0, "100 K": 15.7, "200 K": 21.1, "298 K": 23.0, "600 K": 24.4, "1000 K": 24.8}, "isochoric_specific_heat_at_298_K_J_per_g_K": 0.345, "mean_on_site_force_constant_N_per_m": {"Cs": 24, "Ga": 197, "S": 123}, "rms_displacement_along_one_axis_at_298_K_Å": {"Cs": 0.17, "Ga": 0.13, "S": 0.146}, "rms_displacement_along_one_axis_at_0_K_Å": {"Cs": 0.052, "Ga": 0.047, "S": 0.06}, "rms_displacement_by_axis_at_298_K_Å": {"Cs": {"a": 0.175, "b": 0.157, "c": 0.176}, "Ga": {"a": 0.133, "b": 0.143, "c": 0.102}, "S": {"a": 0.151, "b": 0.154, "c": 0.121}}}, "ground_state": {"method": "r²SCAN+rVV10", "program": "dft", "energy_above_hull_meV_per_atom": 26, "magnetic_order": "none"}, "notes_on_the_results": {"notes": ["The optical frequencies at Γ are without the shift of the longitudinal modes, which takes none above the highest.", "The zone's boundary is listed only where a wave doubles the cell. The softest mode there has 40% of its kinetic energy on Cs, 31% on Ga and 29% on S.", "The remaining notes are on the crystal's structure and ground state.", "The crystal lies 26 meV per atom above another structure of this formula, one from OQMD in space group C2/c too but with its atoms arranged differently."]}, "run_times": {"this_property": ["r²SCAN+rVV10 single point, 58 runs: from 11 s (8 atoms, 48 k-points) to 27 s (16 atoms, 24 k-points) on 4 vCPUs (AMD EPYC), summing to 18 min.", "r²SCAN+rVV10 single point, 25 runs (32 atoms, 12 k-points): 8 to 21 s each on 16 vCPUs, summing to 5.9 min.", "r²SCAN DFPT permittivity and Born charges with their ground state (8 atoms, 36 k-points, further k-points of its own for the field's response): 26 s on 4 vCPUs (Intel Xeon 6975P-C).", "phonopy, phonon spectrum and thermal properties from given force constants (8 atoms): 3 s on 4 vCPUs (Intel Xeon).", "phonopy, phonon density of states from given force constants (8 atoms): 2 s on 4 vCPUs (Intel Xeon).", "phonopy, phonon dispersion from given force constants (8 atoms): 2 s on 4 vCPUs (Intel Xeon).", "Together these used 2.8 vCPU-hours."]}}